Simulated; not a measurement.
{"formula": "LaAgSe2", "space_group": "Cc", "property": "electric field gradients and quadrupole couplings", "method": {"name": "r²SCAN+rVV10", "program": "dft", "known_error": "In our tests on 74 crystals, 83 quadrupole couplings of various elements lay typically 10% from the measured ones, and within 25% four times in five, though small ones can be far off."}, "notes": ["The gradients are for atoms at rest. Vzz is the tensor's principal value of largest size. A coupling is the size of eQVzz/h, for the isotope's tabulated quadrupole moment Q (Stone, IAEA, INDC(NDS)-0833, 2021). A site's number counts its element's sites in the structure's order.", "The remaining notes are on the crystal's structure and ground state.", "r²SCAN+rVV10 puts Cu's and Ag's filled d levels too high, so such a compound's gap is typically 0.6 to 1.1 eV too narrow, and can close."], "caution": "Some of these results are doubtful; see the notes after them.", "values": {"sites": {"Ag": {"Vzz_1e21_V_per_m2": 8.69, "asymmetry": 0.62}, "La": {"Vzz_1e21_V_per_m2": -1.42, "asymmetry": 0.95, "Vzz_axis": "at 81° to its shortest bond (to Se)", "isotope": "139La", "quadrupole_coupling_size_MHz": 7.08, "highest_NQR_line_MHz": 1.37}, "Se1": {"Vzz_1e21_V_per_m2": -9.83, "asymmetry": 0.91}, "Se2": {"Vzz_1e21_V_per_m2": 11.9, "asymmetry": 0.11}}}, "structure": {"cell": {"a": 8.464, "b": 8.296, "c": 7.545, "beta": 123.3}, "sites": [["Ag", "4a", 0, 0.1503, 0], ["La", "4a", 0.1309, 0.3711, 0.6049], ["Se", "4a", 0.3656, 0.3759, 0.083], ["Se", "4a", 0.3828, 0.1099, 0.6328]], "relaxed_in": "r²SCAN+rVV10", "starting_structure": "a calculated one from the Alexandria database"}, "ground_state": {"method": "r²SCAN+rVV10", "program": "dft", "energy_above_hull_meV_per_atom": 103, "magnetic_order": "none"}, "notes_on_the_results": {"notes": ["Where the asymmetry is near 1, Vzz's sign and axis say little.", "The remaining notes are on the crystal's structure and ground state.", "The crystal's relaxation moved far from the starting structure.", "Another structure of this formula, one built by analogy with a form of LaCuSe₂, in space group P2_1/c, lies 102 meV per atom below the crystal."]}, "run_times": {"this_property": ["r²SCAN+rVV10 single point with electric field gradients (8 atoms, 180 k-points): 46 s on 4 vCPUs (Intel Xeon)."]}}